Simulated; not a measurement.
{"formula": "SrPdCuGe2", "space_group": "I-4m2", "property": "electron–phonon coupling and superconductivity", "method": {"name": "Harmonic phonons and their coupling to the electrons by linear response in r²SCAN, without spin–orbit coupling, and then the isotropic Eliashberg equations, with an assumed μ* of 0.13, the conventional value (arXiv:cond-mat/9604124), which we take at the phonons' root mean square energy", "program": "dft", "known_error": "In our tests on 39 superconductors it gave 0.3 to 5.5 times the measured transition temperature, and typically 1.3 times, on 20 its λ was typically 1.5 times the value inferred from experiment, and a few metals that hardly superconduct, or don't, got transitions of up to 12 K."}, "notes": ["The mesh of phonons stands for a supercell 12 Å wide. The electrons' smearing of 0.4 eV, with which the phonons were calculated, can hide a weak charge-density wave. For the sums over the Fermi surface, the phonons and their coupling were interpolated onto a much denser mesh.", "Our own script gets the gap at 0 K, which is Δ and not 2Δ, from the isotropic transition by Mitrović's fit, the coherence length from that gap, and the penetration depth from λ and the plasma energy, as means over directions for a crystal without defects."], "caution": "Some of these results are doubtful; see the notes after them.", "structure": {"cell": {"a": 4.338, "c": 10.205}, "sites": [["Sr", "2a", 0, 0, 0], ["Pd", "2c", 0, 0.5, 0.25], ["Cu", "2d", 0, 0.5, 0.75], ["Ge", "4e", 0, 0, 0.3724]], "relaxed_in": "r²SCAN", "starting_structure": "a calculated one from the Alexandria database"}, "values": {"electron_phonon_coupling_lambda": 0.65, "lambda_by_the_element_that_moves": {"Sr": 0.08, "Pd": 0.19, "Cu": 0.13, "Ge": 0.25}, "three_lowest_branches_share_of_lambda_percent": 50, "most_strongly_coupled_share_of_the_zone_that_gives_half_of_lambda_percent": 38, "superconducting_temperature_K": 2.1, "superconducting_temperature_at_other_mu_star_K": {"0.10": 3.0, "0.16": 1.4}, "superconducting_temperature_anisotropic_K": 2.2, "superconducting_temperature_by_mcmillans_formula_K": 2.4, "superconducting_temperature_by_allen_and_dynes_formula_K": 2.5, "superconducting_gap_meV": 0.33, "gap_spread_percent": 30, "london_penetration_depth_nm": 46, "coherence_length_nm": 260, "sommerfeld_coefficient_with_phonon_enhancement_mJ_per_K2_per_mol_of_formula_units": 9.3, "states_of_both_spins_at_fermi_level_per_eV_per_atom": 0.48, "plasma_energy_eV": 5.5, "root_mean_square_fermi_speed_1e6_m_per_s": 0.68, "coupling_weighted_logarithmic_mean_phonon_energy_meV": 10, "coupling_weighted_root_mean_square_phonon_energy_meV": 14, "lambda_times_mean_square_phonon_energy_meV2": 120, "phonon_energy_below_which_half_of_lambda_lies_meV": 8.9, "highest_phonon_energy_meV": 26}, "ground_state": {"method": "r²SCAN", "program": "dft", "energy_above_hull_meV_per_atom": 13, "magnetic_order": "none"}, "notes_on_the_results": {"notes": ["The density of states is averaged over much less than 0.1 eV, and a mean over that range differs from it.", "The anisotropic transition temperature is from equations that let the gap vary over the Fermi surface, and follow the density of states away from the Fermi level. At a quarter of that temperature, the middle 90% of the states at the Fermi level have gaps of 0.29 to 0.39 meV, a spread of 30% of their mean.", "With an eighth of the points on the mesh for the Fermi surface, λ comes out within 1%, and the transition within 0.1 K. The full mesh's density of states is within 3% of the converged one. The phonons' own mesh wasn't refined. At q = (0.5, 0, 0.5) in the reciprocal axes of the cell that is given, where a distortion would double the primitive cell, the phonons are merely interpolated, so an instability there could be missed."]}, "run_times": {"this_property": ["r²SCAN single point, 2 runs (5 atoms): 6 s (128 k-points) and 22 s (972 k-points) on 4 vCPUs (Intel Xeon).", "r²SCAN relaxation, 2 runs (5 atoms): 15 s (400 k-points, 4 steps) and 31 s (972 k-points, 5 steps) on 4 vCPUs (Intel Xeon).", "r²SCAN DFPT electron–phonon coupling with its ground state, Boltzmann resistivity and Eliashberg equations (5 atoms, 432 k-points, 16-point q-mesh, 8,192-point fine k- and q-mesh): 22 min on 60 vCPUs (Intel Xeon).", "Together these used 22 vCPU-hours."]}}